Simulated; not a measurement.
{"formula": "TbIr2Si2", "space_group": "P4/nmm", "property": "orbital make-up of the electronic states", "method": {"name": "r²SCAN, with Löwdin's projections of the states", "program": "our DFT code", "known_error": "In our tests on 61 crystals, our DFT code and VASP agreed within 0.05 eV on a centre and 1 point on a share nine times in ten, but another choice of orbitals often changes a share by 10 to 60% of itself, and typically moves a centre by 0.1 eV, or by 0.3 for an early metal's d and 0.7 for a metal's p."}, "notes": ["Our DFT code projects the states on free atoms' orbitals, made orthogonal by Löwdin's method, and our own script averages over energy, so counts and shares are approximate.", "A shell's centre is the mean energy of the middle 80% of its filled states, over all its element's atoms, and its marks are the means around their 10% and 90% points. Its count includes its share of the bonds, so a formally empty shell has one too.", "Energies are from the Fermi level, and states are counted down to −12 eV, or −17 for Tb 5d and Si 3p. A shell may have gaps between its marks, so its centre is a mean and needn't be a level. Weight in a distant band can pull a mark far out, and the centre too.", "Densities of states are of both spins, and are converged to about 5%, except beside narrow peaks and in dips. Those at the Fermi level are averaged over about 0.1 eV, so beside a steep edge they take in its tail.", "The rest of the states lies in shells that aren't named, such as most elements' outer s, or in no orbital, as between the atoms. Most metals' empty p shells aren't projected on, so their neighbours' counts and shares take in part of that weight.", "The d shell of Tb is wide enough to take in part of the neighbours' states, so its weight in the filled states and at the Fermi level can be too high.", "These states are calculated without spin–orbit coupling, which would split Ir 5d.", "The remaining notes are on the crystal's structure and ground state.", "Tb is calculated as trivalent, with its 4f electrons held in the core, so their moment and levels are left out. Its PAW file is pslibrary's, regenerated with an added f projector that was set by agreement with VASP.", "The ground state's values with spin–orbit coupling are our DFT code's without it, plus the changes that VASP finds in r²SCAN, since our DFT code can't add it with our PAW files that hold 4f electrons in the core."], "values": {"filled_shells": {"Tb 5d": {"electrons_per_atom": 2.2, "centre_eV": -3.03, "lower_mark_eV": -8.2, "upper_mark_eV": -0.3}, "Ir 5d": {"electrons_per_atom": 8.1, "centre_eV": -3.5, "lower_mark_eV": -6.1, "upper_mark_eV": -1.5}, "Si 3p": {"electrons_per_atom": 2.8, "centre_eV": -4.32, "lower_mark_eV": -7.2, "upper_mark_eV": -0.8}}, "states_at_the_fermi_level_per_eV_per_atom": 0.44, "mean_states_per_eV_per_atom_in_ranges_from_the_fermi_level": {"−1.5 to 0 eV": 0.48, "−0.3 to 0 eV": 0.51, "0 to 0.3 eV": 0.37, "0 to 1.5 eV": 0.37}, "shares_at_the_fermi_level_percent": {"Ir 5d": 32, "Tb 5d": 29, "Si 3p": 28, "the rest": 11}, "states_at_the_fermi_level_per_eV_per_atom_of_its_element": {"Tb 5d": 0.63, "Ir 5d": 0.35, "Si 3p": 0.31}}, "structure": {"origin_choice": 2, "cell": {"a": 4.114, "c": 9.802}, "sites": [["Tb", "2c", 0.25, 0.25, 0.2543], ["Ir", "2a", 0.75, 0.25, 0], ["Ir", "2c", 0.25, 0.25, 0.6286], ["Si", "2b", 0.75, 0.25, 0.5], ["Si", "2c", 0.25, 0.25, 0.8696]], "relaxed_in": "r²SCAN", "starting_structure": "a calculated one from the Open Quantum Materials Database"}, "ground_state": {"method": "r²SCAN", "program": "our DFT code", "energy_above_hull_meV_per_atom": 29, "magnetic_order_without_4f_moments": "none"}, "notes_on_the_results": {"notes": ["Within 1.5 eV of the Fermi level the density of states, per eV and atom and averaged over about 0.1 eV, is highest (0.56) at −0.40 eV. Within 1.5 eV of the Fermi level it is lowest (0.30) at +0.50 eV.", "The remaining notes are on the crystal's structure and ground state.", "The crystal lies 29 meV per atom above another structure of this formula, a measured one (COD 1538571) in space group I4/mmm."]}, "run_times": {"this_property": ["Our DFT code, r²SCAN single point with density of states (10 atoms, 324 k-points, 1,792-point k-mesh for the density of states): 16 s on 16 vCPUs (AMD EPYC)."]}}